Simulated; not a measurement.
{"formula": "Ba6In5N", "space_group": "R-3c", "property": "Bader charges", "method": {"name": "r²SCAN, with Bader's analysis of the density", "program": "our DFT code", "known_error": "In our tests on over 100 crystals, our DFT code's and VASP's mean charges of an element differed by 0.01 e in the median, and by about 0.3 e at most, in perchlorates, where our DFT code's match a calculation with all the electrons."}, "notes": ["Sites are numbered by element in the order of the structure's list, and are given only where an element's atoms differ by 0.05 e or more.", "A Bader charge is not an oxidation state: in a salt it's usually smaller, and in an alloy it also counts how the atoms share the space.", "Our own script averages the atoms' charges, and gives any maximum of the density on a bond between two like atoms of a non-metal or metalloid to those atoms.", "Electrons between the atoms, as in an electride, count as an atom's unless the density has a maximum there."], "caution": "The crystal's structure or ground state is in some doubt; see the notes after the results.", "structure": {"cell": {"a": 8.276, "c": 44.361}, "sites": [["Ba", "36f", 0.0178, 0.4505, 0.2016], ["In", "12c", 0, 0, 0.1937], ["In", "18e", 0.7858, 0, 0.25], ["N", "6b", 0, 0, 0]], "relaxed_in": "r²SCAN", "starting_structure": "a measured one from the Crystallography Open Database"}, "values": {"mean_charges_e": {"Ba": 1.16, "In": -1.02, "N": -1.87}, "charges_of_unlike_sites_e": {"In1": -1.07, "In2": -0.98}, "mean_basin_volumes_Å3": {"Ba": 32.9, "In": 44.0, "N": 21.1}}, "ground_state": {"method": "r²SCAN", "program": "our DFT code", "energy_above_hull_meV_per_atom": 0, "magnetic_order": "ferromagnetic", "kind_of_order_is_decided_in_this_method": false}, "notes_on_the_results": {"notes": ["The remaining notes are on the crystal's structure and ground state.", "DFT often gives a metal weak moments that the real one lacks, so this one's may not be real."]}, "run_times": {"this_property": ["Our DFT code, r²SCAN single point with Bader charges (24 atoms, 108 k-points, spin-polarised): 80 s on 16 vCPUs (AMD EPYC)."]}}